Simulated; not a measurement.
{"formula": "Rb2B2Se7", "space_group": "C2/c", "property": "refractive index and optical absorption", "method": {"name": "r²SCAN+rVV10 by independent particles, moved to HSE06's gap, without excitons, local fields, phonons or spin–orbit coupling", "program": "dft", "known_error": "In our tests on 54 crystals with direct gaps over 1.2 eV, it missed the refractive index measured below the gap by 3% on average, while Abbe numbers were about a quarter too high, and absorption near the edge was often only half the measured."}, "notes": ["The onsets share the error of HSE06's gap. In our tests on 150 semiconductors to which it gave 1 to 4 eV, HSE06 missed the measured gap by 0.3 eV on average, and was up to about 1 eV too narrow in ionic ones.", "Coordinates of k are in the reciprocal axes of the conventional cell.", "The remaining notes are on the crystal's structure and ground state.", "The gap in r²SCAN+rVV10 is typically 20 to 30% too narrow, by our tests."], "values": {"refractive_index_at_long_wavelengths": 2.25, "electronic_permittivity": 5.05, "refractive_index_at_589_nm": 2.39, "refractive_index_at_589_nm_by_polarisation": {"along b": 2.18, "at 15° from c": 2.22, "at 46° from a": 2.73}, "birefringence_at_long_wavelengths": 0.413, "birefringence_at_589_nm": 0.545, "abbe_number": 10, "onset_of_direct_absorption_at_1_per_μm_eV": 3.06, "onset_above_band_gap_eV": 0.25, "onset_of_direct_absorption_at_10_per_μm_eV": 3.31, "direct_absorption_at_589_nm_per_μm": 0, "efficiency_of_an_ideal_solar_cell_0.5_μm_thick_by_direct_absorption_percent": 3.7}, "structure": {"cell": {"a": 15.723, "b": 7.248, "c": 12.388, "beta": 121.09}, "sites": [["Rb", "8f", 0.1046, 0.2312, 0.0197], ["B", "8f", 0.1161, 0.2709, 0.3487], ["Se", "4e", 0, 0.4539, 0.25], ["Se", "8f", 0.0817, 0.014, 0.2671], ["Se", "8f", 0.1301, 0.2917, 0.5218], ["Se", "8f", 0.228, 0.3851, 0.3337]], "relaxed_in": "r²SCAN+rVV10", "starting_structure": "a measured one from the Crystallography Open Database"}, "ground_state": {"method": "r²SCAN+rVV10", "program": "dft", "energy_above_hull_meV_per_atom": 0, "magnetic_order": "none"}, "notes_on_the_results": {"notes": ["Every transition is moved up by 0.71 eV, which makes the least direct gap 2.90 eV, as in HSE06. The band gap in HSE06 is 2.82 eV, and without phonons nothing is absorbed between the two.", "The transition across r²SCAN+rVV10's least direct gap, at a point near k = (1, 0.13, 0), is forbidden or nearly so: its Kane energy 2|p|²/m is under 0.01 eV. The first transition at that point whose mean Kane energy is 1 eV or more lies 0.66 eV higher.", "Some polarisation reaches 1 per μm at 3.03 eV, and at 3.13 eV all of them do, a spread of 0.10 eV. The first polarisation lies at 12° from a and the last along b, 90° apart.", "Up to 10 eV, the mean ε₂, smoothed by 0.1 eV, has peaks of 5.1 at 3.6 eV, 5.3 at 5.2 eV and 6.9 at 7.6 eV.", "Sunlight (AM1.5G) offers 3.0 mA/cm² above the band gap of 2.82 eV, of which a film 500 nm thick on a mirror, with no reflection at its front, absorbs 1.6 by direct transitions. With only the radiative loss of a perfect absorber with that gap, a film's efficiency would be 3.7%."]}, "run_times": {"this_property": ["HSE06 single point with band energies (22 atoms, 24 k-points, bands at 5 k-points): 44 s on 32 vCPUs (AMD EPYC).", "r²SCAN+rVV10 single point with independent-particle optics (22 atoms, 30 k-points, 244 bands, k·p interpolation between the k-points): 40 s on 16 vCPUs (AMD EPYC).", "r²SCAN+rVV10 single point with independent-particle optics (22 atoms, 30 k-points, 1 k-point for the optics, 40 empty bands): 27 s on 16 vCPUs (AMD EPYC).", "Together these used 41 vCPU-minutes."]}}